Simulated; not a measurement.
{"formula": "C20H32MnN6O12", "space_group": "P-1", "property": "relaxed structure and formation energy", "method": {"name": "r²SCAN+rVV10", "program": "dft", "known_error": "On molecular and organic crystals with hydrogen in our tests, none with a Hubbard U, it put 14 formation energies 0.1 eV per atom below their measured enthalpies, and made volumes 5% too small, on average. Its competing phases and elements may have used any of our builds. Put on one zero, their energies agreed within 0.13 meV per atom in nine of ten, but about one magnetic run in fifty ended in another state."}, "notes": ["The hull is built from a list of measured and predicted phases of these elements, in the same method. Most of those were relaxed by a learned potential and then loosely by DFT, which in a few left the potential's cell as it was.", "In our tests the cohesive energies of 22 transition metals missed by 0.4 eV per atom on average, and a compound carries its elements' errors in proportion.", "The formation energy leaves out zero-point energy, which matters with so much hydrogen, and in our tests those of compounds rich in N–H bonds lay 0.06 to 0.19 eV per atom below their measured enthalpies.", "The cohesive energy is relative to free atoms, and not to free molecules.", "An organic compound can lie far above the hull and still keep, since its bonds change only over high barriers.", "The groups are judged by their atoms' distances, and leave out bonds to metals.", "A label such as N1 counts that element's sites, in the structure's order.", "The formation energy is relative to N₂ molecules, H₂ molecules, antiferromagnetic δ-Mn (lower in r²SCAN+rVV10 than its usual form), graphite and O₂ molecules.", "Our list of phases has no other structure of this formula, so none was compared.", "Without a U, the gap in r²SCAN+rVV10 of a compound with moments on an open d shell can be several times too narrow.", "r²SCAN+rVV10 can choose the wrong magnetic order, or give one to a crystal that really has none."], "caution": "Some of these results are doubtful; see the notes after them.", "values": {"formation_energy_eV_per_atom": -0.513, "energy_above_hull_meV_per_atom": 133, "cohesive_energy_eV_per_atom": 4.67, "band_gap_eV": 1.76, "gap_is_direct": false, "least_direct_gap_eV": 1.81, "density_g_per_cm3": 1.58, "volume_Å3_per_atom": 8.93, "magnetic_order": "ferromagnetic", "kind_of_order_is_decided_in_this_method": false, "net_moment_μB_per_formula_unit": 5.0, "covalent_groups_of_non_metals_per_formula_unit": {"C7H7N2O4": 2, "C3H7NO": 2, "H2O": 2}, "dimensions_of_bonding": 0, "is_polar": false, "nearest_neighbours_Å": {"H–O": 0.98, "N–H": 1.05, "H–C": 1.09, "C–O": 1.24, "N–C": 1.33, "Mn–O": 2.15}, "neighbours": {"N1": "2 C at 1.33 and 1.37 Å (106° apart) and 1 Mn at 2.23 Å", "N2": "3 C (1 at 1.33 and 2 at 1.45 Å)", "N3": "1 H at 1.05 Å and 2 C at 1.35 and 1.36 Å (C–N–C 108°)", "H1, H2, H3, H4, H6, H8, H9, H10, H11, H13, H14 and H15": "1 C at 1.09 to 1.10 Å", "H5": "1 O at 1.05 Å, facing 1 O at 1.44 Å (O–H···O 176°)", "H7 and H12": "1 O at 0.98 to 0.99 Å, facing 1 O at 1.70 to 1.74 Å (O–H···O 161 to 164°)", "H16": "1 N at 1.05 Å, facing 1 O at 1.65 Å (N–H···O 168°)", "Mn": "4 O (2 at 2.15 and 2 at 2.22 Å) and 2 N at 2.23 Å [MnO₄N₂ octahedron, angles 75 to 105°]", "C1 and C9": "2 O at 1.24 to 1.30 Å (122 to 126° apart) and 1 C at 1.46 to 1.48 Å", "C2 and C4": "3 H at 1.09 Å and 1 N at 1.45 Å", "C3 and C7": "1 N at 1.36 to 1.37 Å and 2 C at 1.38 to 1.48 Å", "C5": "1 H at 1.10 Å, 1 O at 1.24 Å and 1 N at 1.33 Å (O–C–N 124°)", "C6": "2 N at 1.33 and 1.35 Å and 1 C at 1.48 Å", "C8": "2 H at 1.09 and 1.10 Å (107° apart) and 2 C at 1.48 and 1.53 Å (C–C–C 114°)", "C10": "3 H at 1.09 Å and 1 C at 1.53 Å", "O1": "1 C at 1.24 Å and 1 Mn at 2.22 Å (C–O–Mn 116°)", "O2": "1 H at 1.05 Å and 1 C at 1.30 Å", "O3": "2 H at 0.98 and 0.99 Å (111° apart) and 1 Mn at 2.15 Å", "O4, O5 and O6": "1 C at 1.24 to 1.28 Å"}, "lowest_mixture_of_other_formulas": [{"formula": "(NH4)2CO3·H2O", "space_group": "Pnma", "share_of_atoms": 0.419, "formation_energy_eV_per_atom": -0.855, "structure_is_from": "OQMD"}, {"formula": "C", "share_of_atoms": 0.257}, {"formula": "NH3·H2O", "space_group": "Pbca", "share_of_atoms": 0.246, "formation_energy_eV_per_atom": -0.675}, {"formula": "MnO(OH)", "space_group": "P2_1/c", "share_of_atoms": 0.056, "formation_energy_eV_per_atom": -1.754, "structure_is_from": "the Materials Project"}, {"formula": "H2O", "space_group": "R-3", "share_of_atoms": 0.021, "formation_energy_eV_per_atom": -1.067, "structure_is_from": "the Materials Project"}], "energy_above_that_mixture_meV_per_atom": 133}, "structure": {"cell": {"a": 6.835, "b": 8.919, "c": 11.841, "alpha": 67.41, "beta": 80.04, "gamma": 72.45}, "sites": [["N", "2i", 0.1878, 0.8273, 0.9043], ["N", "2i", 0.2199, 0.5594, 0.4952], ["N", "2i", 0.3686, 0.6665, 0.8008], ["H", "2i", 0.0616, 0.2742, 0.482], ["H", "2i", 0.0909, 0.3932, 0.6481], ["H", "2i", 0.1026, 0.8104, 0.3893], ["H", "2i", 0.1599, 0.7738, 0.5404], ["H", "2i", 0.1938, 0.3895, 0.1224], ["H", "2i", 0.2376, 0.086, 0.7164], ["H", "2i", 0.3046, 0.0858, 0.0707], ["H", "2i", 0.2595, 0.483, 0.6815], ["H", "2i", 0.3604, 0.3246, 0.6157], ["H", "2i", 0.2947, 0.6305, 0.3105], ["H", "2i", 0.2512, 0.9816, 0.6147], ["H", "2i", 0.3807, 0.8849, 0.0973], ["H", "2i", 0.3659, 0.1354, 0.3645], ["H", "2i", 0.3794, 0.0164, 0.2718], ["H", "2i", 0.4441, 0.9129, 0.4268], ["H", "2i", 0.4589, 0.6326, 0.7289], ["Mn", "1a", 0, 0, 0], ["C", "2i", 0.098, 0.6263, 0.099], ["C", "2i", 0.0978, 0.7273, 0.4849], ["C", "2i", 0.1976, 0.6626, 0.9753], ["C", "2i", 0.2333, 0.4322, 0.617], ["C", "2i", 0.3139, 0.523, 0.3972], ["C", "2i", 0.2925, 0.8259, 0.7993], ["C", "2i", 0.3112, 0.56, 0.9113], ["C", "2i", 0.3224, 0.9759, 0.6928], ["C", "2i", 0.3699, 0.3756, 0.9432], ["C", "2i", 0.4519, 0.0226, 0.3444], ["O", "2i", 0.0038, 0.7441, 0.1346], ["O", "2i", 0.1114, 0.4703, 0.1696], ["O", "2i", 0.2614, 0.9837, 0.0865], ["O", "2i", 0.3071, 0.2894, 0.0498], ["O", "2i", 0.4173, 0.3803, 0.4012], ["O", "2i", 0.4751, 0.3175, 0.8655]], "relaxed_in": "r²SCAN+rVV10", "before_relaxation": {"source": "a measured one from the Crystallography Open Database", "space_group": "P-1", "cell": {"a": 7.325, "b": 9.007, "c": 12.054, "alpha": 68.84, "beta": 77.78, "gamma": 70.13}, "sites": [["N", "2i", 0.1942, 0.8244, 0.9036], ["N", "2i", 0.2062, 0.5787, 0.496], ["N", "2i", 0.3825, 0.6601, 0.8018], ["H", "2i", 0.0288, 0.2495, 0.4685], ["H", "2i", 0.0822, 0.4508, 0.6464], ["H", "2i", 0.0953, 0.8174, 0.412], ["H", "2i", 0.1668, 0.7829, 0.535], ["H", "2i", 0.1716, 0.4166, 0.1154], ["H", "2i", 0.259, 0.0656, 0.7208], ["H", "2i", 0.2593, 0.0852, 0.056], ["H", "2i", 0.2748, 0.4761, 0.6634], ["H", "2i", 0.2852, 0.3454, 0.6029], ["H", "2i", 0.2897, 0.6254, 0.3272], ["H", "2i", 0.292, 0.9678, 0.6307], ["H", "2i", 0.3389, 0.9105, 0.0898], ["H", "2i", 0.3757, 0.132, 0.3423], ["H", "2i", 0.4145, 0.0187, 0.262], ["H", "2i", 0.4466, 0.938, 0.398], ["H", "2i", 0.4587, 0.6282, 0.7446], ["Mn", "1a", 0, 0, 0], ["C", "2i", 0.0969, 0.6303, 0.0907], ["C", "2i", 0.1012, 0.7462, 0.4934], ["C", "2i", 0.2035, 0.6626, 0.9701], ["C", "2i", 0.2127, 0.452, 0.612], ["C", "2i", 0.2976, 0.5403, 0.3999], ["C", "2i", 0.3042, 0.8189, 0.8022], ["C", "2i", 0.3203, 0.5585, 0.9074], ["C", "2i", 0.3376, 0.9656, 0.7014], ["C", "2i", 0.379, 0.3751, 0.9357], ["C", "2i", 0.4567, 0.0304, 0.3278], ["O", "2i", 0.0038, 0.749, 0.128], ["O", "2i", 0.1052, 0.4788, 0.1538], ["O", "2i", 0.2459, 0.9918, 0.0778], ["O", "2i", 0.3077, 0.2945, 0.0371], ["O", "2i", 0.3937, 0.398, 0.3997], ["O", "2i", 0.4904, 0.3125, 0.8624]]}}, "measured": ["The calculation began from the structure of COD 2230642 (Zhang and Wang, Acta Crystallographica E, 2011, doi:10.1107/S1600536811020071)."], "notes_on_the_results": {"notes": ["DFT reaches this structure both by itself and after a learned potential has taken the relaxation's first steps. No distortion of lower symmetry was looked for, except any that an order of spins or orbitals brings, so the crystal may be unstable against one.", "The lowest orders that were compared lie within 1 meV per magnetic atom of each other, so in this method the crystal would order only below about 10 K, if at all, unless other pairs of spins couple more strongly.", "Its volume ends 9% smaller and its cell's a ends 7% shorter than in the measured structure from which it began. The calculation leaves out thermal and zero-point expansion.", "The strongest bonds, judged by their lengths, form separate MnC₁₄O₁₀N₄H₁₈ and C₃H₇ON groups, and the shortest contact between those is H–O at 1.65 Å. Between atoms other than H it is O–O at 2.65 Å.", "The magnetic order is undecided, since the lowest states are too close to rank with confidence.", "The band gap is indirect, from the zone-boundary point k = (0, 0, 0.5) to the zone-boundary point k = (0, 0.5, 0). Both edges of the gap belong to the majority spin. The least direct gap within one spin lies at a point near k = (0.03, 0.27, 0.18). Here k is in the reciprocal axes of the conventional cell."]}, "run_times": {"relaxation_and_ground_state": ["The learned potential PET-OMat, first guess at the structure, which DFT may not use (71 atoms): 59 s on 4 vCPUs (AMD EPYC).", "r²SCAN+rVV10 single point, 25 runs (spin-polarised): from 9 s (71 atoms, 18 k-points, light settings) to 2.5 min (71 atoms, 72 k-points) on 16 vCPUs, summing to 10 min.", "r²SCAN+rVV10 relaxation, 8 runs (spin-polarised): from 20 s (71 atoms, 12 k-points, 2 steps) to 3.9 min (142 atoms, 12 k-points, 20 steps) on 16 vCPUs, summing to 10 min.", "r²SCAN+rVV10 single point with band energies, 2 runs (71 atoms, 72 k-points, spin-polarised): 65 s (bands at 96 k-points) and 66 s (bands at 60 k-points) on 16 vCPUs (AMD EPYC).", "Together these used 6.1 vCPU-hours."]}}